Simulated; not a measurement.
{"fragment": "cyclo[C(CH)CCHCHCH]", "formula": "C6H4", "face": "Ni₂Al₃(10-11)", "about": "Part of a network of reactions for the thermal atomic layer deposition of Ni2Al3 on itself. The slab was cut from the crystal at rev-vdW-DF2's lattice (a = 4.023, c = 4.895 Å), and is 8.5 Å thick, with its lowest 56% of atoms held and Al outermost. In rev-vdW-DF2 it had the lowest surface energy of 27 endings of 9 low-index faces that aren't polar, each in its smallest cell, at chemical potentials midway between those of the film's equilibria with its two neighbouring solids. In rev-vdW-DF2's tests of this slab with Cl, CO and an adatom, a finer k-mesh than the energies' moved an energy of adsorption by up to 0.01 eV (0.9%), a wider cell (where the site was the same) by 0.01 eV (0.9%), and more held layers by 0.04 eV (2.9%), where the percentages are of those energies' mean size.", "method": "Plane-wave PAW DFT. rev-vdW-DF2 made the structures and vibrations, from starts that learned potentials proposed, and r²SCAN+rVV10, optB88-vdW and RPBE are single points on those structures. optB88-vdW is close kin to rev-vdW-DF2, so their agreement shows little, and RPBE has no dispersion, so it binds large fragments too weakly. A star marks what is adsorbed. Each fragment is alone in its cell on a clean face, where a film that grows is crowded and rough. Energies are electronic, with no zero-point energy unless they say so. The slab is Al60Ni30, with its lowest 50 atoms held, in a cell of 1.21 nm² by 27.5 Å, with a dipole correction. Its k-mesh is 2×2 shifted for structures and 3×3 for energies, which are extrapolated from a Gaussian smearing of 0.2 eV. Each energy had a search for lower electronic states. rev-vdW-DF2's also tested for a magnet, and the other methods have spin only where it found one. Free molecules and solids were relaxed in rev-vdW-DF2 too, in cells and meshes of their own, and each method has one cutoff for them and the slab. Atoms count as bonded within 1.22 times the sum of their covalent radii plus 0.1 Å, and hollows of different stacking aren't told apart. Wavenumbers are with the slab held still, so by the reduced mass the stretch of a bond to one of its atoms is too low, by up to about half where that atom is much the lighter.", "search": "The learned potential PET-MAD relaxed 112 starts, which were made by docking it at random sites. It then tried 96 changes to the lowest. Another learned potential relaxed 144 more starts. DFT relaxed 5 of the proposed structures.", "known_errors": ["Against 9 binding energies of H, O and small molecules on Ru, Rh and Ir, derived from measurements, the mean absolute error was 0.33 eV (29% of the mean size) in rev-vdW-DF2, 0.49 (43%) in r²SCAN+rVV10, 0.33 (29%) in optB88-vdW and 0.29 (25%) in RPBE. In rev-vdW-DF2, all of them were too strong. RPBE's error is mostly that of NH₃ and two alkanes, which it binds too weakly or not at all. In rev-vdW-DF2, 7 differences between them of over 0.2 eV (0.61 on average) were 25% off, and 100% had the right sign. So rev-vdW-DF2 missed our pass mark (0.2 eV and 25%, with differences under 50% off and 85% right in sign). Trends between faces are barely tested. No measured case had a halogen, a precursor or a large ligand, or was on Mo or a compound.", "A random 75 early fragments were searched again, about three times as hard and from another seed. In rev-vdW-DF2 that found a state over 0.1 eV lower (3% of a mean formation energy) in 6 of them, by at most 0.8 eV. The larger ones among them had had about 50 to 65 starts on PET-MAD, where later ones have 112."], "first_starts_that_became_something_else_on_PET-MAD": {"[CH]1[CH][C]2[CH][C]2[CH]1*": 2}, "formation_energy_eV": {"reaction": "6 CH4(g) → cyclo[C(CH)CCHCHCH]* + 10 H2(g)", "rev-vdW-DF2": 6.2, "r²SCAN+rVV10": 7.08, "optB88-vdW": 6.03, "RPBE": 7.73, "range": "1.70 eV, 25% of their mean size (1.05 eV without RPBE)", "signs": "agree"}, "in_rev-vdW-DF2": {"bonded": "C to 2 Al (×2)", "bonds_to_the_slab_Å": {"C1–Al(s)": [2.0, 2.05], "C4–Al(s)": [2.01, 2.03]}, "own_bonds_Å": {"C1–C3": 1.45, "C3–C4": 1.46, "C4–C5": 1.47, "C5–C7": 1.39, "C3–C9": 1.4, "C7–C9": 1.42}, "bader_charge_e": -2.65, "bader_charges_e": {"C1": -1.24, "C3": -0.03, "C4": -1.2, "C5": -0.11, "C7": -0.04, "C9": -0.05}, "work_function_eV": {"clean": 3.87, "with_it": 4.18}, "largest_move_of_a_slab_atom_Å": 0.31, "wavenumbers_cm-1": "47 120 198 208 299 322 435 548 579 653 675 684 714 787 814 865 961 1017 1043 1070 1093 1226 1253 1345 1375 1459 2952 3070 3100 3117", "poses_and_their_eV_above_it_on_the_structures_mesh": [["C to 2 Al (×2); C to 1 Al", 0.0], ["C to 2 Al (×2)", 0.0], ["C to 2 Al (×2); C to 1 Al (×2)", 0.06]], "structure_Å": "C1 0.00 0.00 1.61; H2 -0.87 -0.20 2.25; C3 1.22 0.34 2.30; C4 2.45 0.61 1.55; C5 3.46 0.95 2.56; H6 4.51 1.18 2.36; C7 2.87 0.88 3.81; H8 3.37 1.07 4.76; C9 1.50 0.51 3.66; H10 0.79 0.38 4.48; Al(s) -0.56 1.29 0.12; Al(s) 0.13 -1.36 0.14; Al(s) 3.02 -0.68 0.09; Al(s) 2.32 1.99 0.10"}, "run_times": ["a search for a fragment's poses with the learned potential PET-MAD (100 atoms): 1,118 s on 16 vCPUs (AMD EPYC).", "relaxations with a learned potential, and not DFT (100 atoms): 10 s on one shared H100.", "rev-vdW-DF2 relaxation of a slab, 6 runs (90 to 100 atoms): 31 to 347 s each on 16 vCPUs (AMD EPYC, Intel Xeon).", "rev-vdW-DF2 single point on a slab, with a search for lower electronic states, 4 runs (90 to 100 atoms): 22 to 695 s each on 16 vCPUs (AMD EPYC, Intel Xeon).", "r²SCAN+rVV10 single point on a slab, with a search for lower electronic states, 2 runs (90 to 100 atoms): 209 to 350 s each on 16 vCPUs (Intel Xeon).", "optB88-vdW single point on a slab, with a search for lower electronic states, 2 runs (90 to 100 atoms): 123 to 157 s each on 16 vCPUs (Intel Xeon).", "RPBE single point on a slab, with a search for lower electronic states, 2 runs (90 to 100 atoms): 116 to 205 s each on 16 vCPUs (Intel Xeon).", "rev-vdW-DF2 force constants of an adsorbate by finite differences in the DFT code, 2 runs (100 atoms): 478 to 658 s each on 16 vCPUs (AMD EPYC)."]}